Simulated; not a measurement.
{"material": "amorphous Ge₂₆S₇₄", "family": "selector and phase-change alloys", "design": {"base": "S", "second": "Ge", "second_percent": 26, "third": null, "third_percent": 0, "fourth": null, "fourth_percent": 0}, "nominal_atomic_percent": {"Ge": 26.0, "S": 74.0}, "method": "One cell of this glass, which learned potentials quenched from the melt and DFT then relaxed. One cell's values scatter about the glass's. The melts were cooled under a load, which was chosen to bring six trial glasses near their measured densities. So fast a quench leaves more disorder than a real glass has, and the composition may really crystallise or unmix. VASP then calculated the cells in r²SCAN+rVV10 at one k-point, without spin. A learned potential proposes how the ions follow a strain or a field, and directions in which it slides are pinned. That can leave one cell's modulus a fifth too high. The moduli are Voigt's averages, an upper bound. Neighbours are counted within 0.4 Å of the sum of their covalent radii but not across four-membered rings, and their means are over the atoms. The mean bond length averages each kind of bond's median. The formation energy is from the elements' crystals and molecules, with no correction. The electrons' responses are plain r²SCAN's. The spectrum is of independent electrons on a finer mesh, with the empty bands raised by HSE06's shift. Tauc's line is fitted where α is 100,000 to 400,000 per cm. The index is at 1550 nm, from that spectrum alone. The index leaves out the defects' absorption, below the Tauc gap or under 0.25 eV in r²SCAN. A nearly gapless cell's index can be a fifth from the others'.", "check_against_measurements": {"summary": "Against measurements on chalcogenide films and glasses, this method's mean error, and its root-mean-square error in a change, were: density 3% low and 4% (32 cases, and 1 with no value); Young's modulus 14% low and 20% (32 cases); index 7% high and 11% (18 cases); dielectric constant κ 4% high and 24% (8 cases, and 2 with no value); Tauc gap 22% low and 29% (27 cases). Over amorphous materials of all sorts, they were 1% high and 2% for 50 bond lengths, and 1% high and 13% for 53 coordination numbers. Between like materials the Tauc gap did no better than predicting no change. There were too few cases to judge dielectric constant κ. No formation energy or thermal conductivity was compared.", "properties": {"density": {"bar": "met", "least_change_taken_as_resolved": "10%"}, "Young's modulus": {"bar": "missed, with an error in a change of 20%, against a bar of 13% and 44% for predicting no change", "least_change_taken_as_resolved": "22%"}, "refractive index": {"bar": "missed, with an error in a change of 11%, against a bar of 3.5% and 22% for predicting no change", "least_change_taken_as_resolved": "13%"}, "mean bond length": {"bar": "missed, with an error in a change of 2.7% among films, against a bar of 2% and 22% for predicting no change", "least_change_taken_as_resolved": "4%"}, "mean coordination number": {"bar": "missed, with an error in a change of 13% (15% among films), against a bar of 10% and 69% for predicting no change", "least_change_taken_as_resolved": "17%"}}, "failed": {"Tauc gap, between like materials": "an error in a change of 29%, against a bar of 9% and 24% for predicting no change"}}, "atoms_in_the_cell": {"Ge": 26, "S": 74}, "density_g_per_cm3": 2.561, "youngs_modulus_gpa": 12.552, "mean_coordination": 2.52, "mean_bond_length_angstrom": 2.209, "formation_energy_ev_per_atom": -0.205, "static_dielectric_constant": 6.392, "refractive_index": 2.094, "tauc_gap_ev": 2.195, "bulk_modulus_gpa": 12.084, "shear_modulus_gpa": 4.73, "electronic_dielectric_constant": 4.459, "hse06_gap_between_levels_at_gamma_ev": 1.617, "failures": [], "structure_from_the_learned_potential": {"cubic_cell_side_angstrom": 13.956, "positions_angstrom": {"Ge": [[8.77, 0.669, 12.733], [13.438, 9.88, 6.658], [9.597, 3.551, 12.904], [13.652, 1.28, 5.288], [1.795, 7.339, 5.482], [0.28, 3.279, 7.919], [11.3, 9.529, 3.993], [7.465, 3.249, 4.661], [8.281, 4.198, 2.021], [0.808, 13.685, 2.166], [1.83, 8.205, 11.8], [7.965, 9.802, 5.626], [3.551, 12.084, 2.625], [0.011, 6.462, 0.128], [1.375, 10.837, 9.506], [3.299, 3.858, 9.558], [4.746, 10.114, 12.145], [6.687, 10.783, 2.465], [5.75, 3.377, 7.985], [5.733, 12.449, 5.329], [7.719, 0.818, 7.089], [3.056, 5.631, 2.0], [10.567, 8.067, 6.918], [4.36, 7.939, 4.277], [2.522, 4.639, 12.806], [11.676, 1.307, 8.19]], "S": [[4.058, 0.279, 2.172], [0.894, 13.611, 4.357], [8.157, 12.883, 11.438], [5.104, 9.665, 9.97], [3.145, 12.194, 9.831], [2.377, 8.92, 4.011], [8.833, 5.808, 13.148], [10.912, 6.226, 8.078], [3.905, 4.23, 0.534], [6.668, 8.954, 3.936], [9.079, 13.159, 7.893], [0.377, 4.423, 13.302], [6.615, 2.83, 2.653], [8.819, 4.92, 4.075], [7.316, 5.536, 0.516], [1.471, 4.939, 8.808], [10.12, 0.21, 9.366], [5.594, 0.345, 6.508], [12.263, 0.008, 6.5], [6.665, 11.095, 6.833], [9.658, 6.547, 9.699], [8.346, 8.197, 7.056], [0.871, 13.088, 11.812], [13.685, 11.647, 10.842], [6.12, 8.613, 13.179], [10.925, 7.898, 0.917], [4.679, 10.427, 1.624], [0.966, 11.334, 7.367], [2.661, 9.937, 12.893], [1.425, 2.188, 6.357], [10.991, 6.232, 11.235], [5.211, 12.244, 12.809], [0.161, 7.757, 6.899], [10.825, 3.29, 7.586], [2.385, 0.966, 1.169], [8.732, 1.517, 5.254], [3.913, 2.133, 8.319], [11.784, 9.534, 1.793], [12.82, 0.207, 1.195], [4.969, 6.642, 2.609], [5.824, 4.113, 5.89], [3.892, 6.96, 6.234], [11.1, 7.501, 4.821], [10.802, 1.355, 12.424], [1.774, 7.269, 1.226], [5.156, 5.081, 9.302], [6.913, 12.761, 3.479], [13.159, 10.597, 4.584], [7.613, 2.543, 12.45], [3.021, 2.909, 11.537], [10.077, 3.298, 1.141], [2.244, 4.406, 3.694], [9.602, 10.907, 4.619], [11.513, 9.896, 7.79], [0.786, 5.579, 4.504], [13.374, 1.966, 9.491], [12.421, 2.322, 3.699], [9.411, 12.299, 1.161], [8.326, 0.057, 0.914], [7.589, 2.362, 8.694], [6.133, 13.166, 11.255], [1.556, 11.61, 1.807], [13.688, 7.997, 12.49], [7.388, 8.197, 11.564], [1.954, 13.827, 10.246], [7.127, 9.842, 10.374], [12.092, 6.265, 1.354], [3.227, 6.468, 11.725], [8.187, 10.691, 0.793], [3.709, 11.743, 4.864], [1.804, 8.675, 9.618], [11.695, 0.598, 2.882], [11.189, 4.215, 11.406], [12.5, 3.943, 6.603]]}}, "structure_relaxed_by_dft": {"cubic_cell_side_angstrom": 14.032, "positions_angstrom": {"Ge": [[8.982, 0.569, 12.783], [13.548, 9.997, 6.724], [9.529, 3.694, 13.007], [13.656, 1.338, 5.212], [1.897, 7.429, 5.537], [0.245, 3.325, 7.823], [11.39, 9.54, 4.082], [7.475, 3.203, 4.623], [8.361, 4.212, 2.011], [0.876, 13.744, 2.159], [1.744, 8.423, 11.87], [8.029, 9.763, 5.738], [3.611, 12.107, 2.661], [14.027, 6.609, 0.127], [1.203, 11.155, 9.635], [3.259, 3.92, 9.493], [4.729, 10.259, 12.27], [6.742, 10.77, 2.498], [5.712, 3.327, 7.942], [5.787, 12.443, 5.372], [7.733, 0.78, 7.117], [3.053, 5.756, 1.971], [10.722, 8.08, 7.02], [4.509, 7.924, 4.295], [2.49, 4.846, 12.768], [11.716, 1.317, 8.16]], "S": [[4.153, 0.22, 2.219], [0.857, 13.705, 4.352], [8.167, 12.925, 11.488], [5.068, 9.952, 10.069], [3.005, 12.424, 10.116], [2.552, 8.954, 4.031], [8.944, 5.876, 13.2], [11.149, 6.23, 8.146], [3.854, 4.383, 0.436], [6.749, 8.889, 4.01], [9.134, 13.238, 7.909], [0.342, 4.603, 13.278], [6.662, 2.849, 2.576], [8.892, 4.862, 4.1], [7.433, 5.633, 0.545], [1.436, 4.999, 8.726], [10.168, 0.229, 9.382], [5.608, 0.241, 6.59], [12.278, 0.05, 6.43], [6.711, 11.082, 6.899], [10.033, 6.467, 9.892], [8.488, 8.176, 7.179], [0.714, 13.089, 12.194], [13.548, 12.024, 10.869], [6.083, 8.682, 13.226], [10.972, 7.915, 1.005], [4.719, 10.409, 1.672], [0.879, 11.568, 7.454], [2.63, 10.074, 13.033], [1.386, 2.276, 6.234], [11.368, 5.849, 11.304], [5.296, 12.328, 13.033], [0.246, 7.879, 6.948], [10.858, 3.302, 7.544], [2.509, 0.906, 1.179], [8.722, 1.467, 5.253], [3.86, 2.109, 8.355], [11.789, 9.586, 1.865], [13.036, 0.233, 1.065], [5.028, 6.684, 2.549], [5.741, 3.961, 5.802], [4.003, 6.964, 6.248], [11.226, 7.502, 4.904], [11.057, 0.92, 12.455], [1.762, 7.41, 1.237], [5.15, 5.094, 9.205], [6.982, 12.748, 3.518], [13.257, 10.636, 4.62], [7.747, 2.448, 12.501], [3.02, 3.087, 11.537], [10.14, 3.267, 1.099], [2.277, 4.536, 3.697], [9.644, 10.876, 4.698], [11.614, 9.963, 7.853], [0.838, 5.705, 4.54], [13.481, 1.972, 9.394], [12.435, 2.323, 3.58], [9.443, 12.354, 1.274], [8.375, 0.014, 0.899], [7.567, 2.359, 8.694], [6.15, 13.278, 11.443], [1.605, 11.63, 1.889], [13.685, 8.204, 12.638], [7.104, 8.056, 11.513], [1.964, 14.023, 10.918], [7.104, 9.729, 10.383], [12.205, 6.339, 1.427], [3.111, 6.656, 11.619], [8.274, 10.714, 0.86], [3.735, 11.807, 4.908], [1.627, 8.968, 9.713], [11.831, 0.581, 2.702], [11.205, 3.78, 11.53], [12.503, 3.914, 6.502]]}}, "run_times": ["melt and quench on a learned NEP in LAMMPS, and an anneal on PET-MAD-S 1.6, 6 runs (100 atoms): 730 to 1,422 s each on 4 vCPUs (AMD EPYC, Intel Xeon).", "r²SCAN+rVV10 relaxation in VASP, 6 runs (100 atoms): 271 to 525 s each on 16 vCPUs (AMD EPYC, Intel Xeon).", "r²SCAN response to a field in VASP, 4 runs (100 atoms): 1,043 to 2,487 s each on 16 vCPUs (AMD EPYC, Intel Xeon).", "r²SCAN+rVV10 force constants in VASP, 4 runs (100 atoms): 510 to 823 s each on 16 vCPUs (Intel Xeon).", "r²SCAN+rVV10 elastic constants in VASP, 5 runs (100 atoms): 798 to 1,276 s each on 16 vCPUs (AMD EPYC, Intel Xeon).", "HSE06 levels in VASP, 4 runs (100 atoms): 153 to 191 s each on 16 vCPUs (AMD EPYC, Intel Xeon).", "r²SCAN optical spectrum in VASP, 4 runs (100 atoms): 481 to 1,083 s each on 16 vCPUs (AMD EPYC, Intel Xeon).", "r²SCAN+rVV10 elastic constants in VASP, with no result: 1,301 s on 16 vCPUs (AMD EPYC)."]}